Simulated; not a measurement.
{"property": "capture of carriers at a defect's level", "host": "SiGe, ordered as zinc blende (the real alloy is random)", "formula": "SiGe", "space_group": "F-43m", "defect": "Ga on a site of Si next to a vacancy of Ge", "symbol": "Ga_Si–v_Ge", "level": "(0/-1)", "series": ["Capture at the levels of Ga_Si–v_Ge in SiGe, ordered as zinc blende (the real alloy is random)", "Capture at the (0/-1) level of Ga_Si in SiGe, ordered as zinc blende (the real alloy is random), alone and with a neighbouring defect", "Capture at the (0/-1) level of v_Ge in SiGe, ordered as zinc blende (the real alloy is random), alone and with a neighbouring defect"], "method": "Every value is calculated by DFT, and not measured, in our plane-wave PAW DFT code. Each is under its method's name: the screened hybrid HSE06; DD-r²SCAN, which is r²SCAN with a share of 1/ε∞ = 0.081 of unscreened exact exchange; the middle-range hybrid HISS; or plain r²SCAN, whose gap is too narrow. The cell has 216 sites, on r²SCAN's lattice, with a shifted 2×2×2 k-mesh and smooth cutoffs centred on 360 eV (HSE06 and HISS) and 390 eV (DD-r²SCAN and r²SCAN). The defect's runs and the band edges take large frozen cores for Ge. Each charge's start came from a search of many sites, shapes and spins in r²SCAN and HSE06, on an earlier build. HSE06 relaxed those starts. To find two states that a downhill path joins, one charge's structure is then given the other charge and relaxed. Each method relaxed both states at those spins, and followed each along the line through the minima, with closed shells kept unpolarised. Lower electronic states were searched for at both minima's structures, and not at the other points. The points take a looser SCF tolerance than the default, which moved a test's energy by under 0.2 meV. Where the carrier leaves its orbital on the defect, the difference of the two curves is extended as a straight line. Levels have Kumagai and Oba's correction (Phys. Rev. B 89, 195205), and count from that method's own band edges. Cross-sections follow Alkauskas, Yan and Van de Walle (Phys. Rev. B 90, 075202), on each method's anharmonic curves. All take HSE06's electron–phonon coupling with the bands within 26 meV of the edge, uncorrected for the cell's charge, and a point charge's Sommerfeld factor at HSE06's harmonic mean mass. That analysis is by our own code. There is no spin–orbit coupling, dispersion term, vibrational entropy or narrowing of the gap by vibrations.", "lab_check": {"result": "This kind missed most of the marks that were set before it was compared with measurements. Only its levels passed. The figures are HSE06's, mostly for Si, Ge and GaN, and no gate oxide or silicon nitride was checked.", "levels": "Passed in HSE06 and DD-r²SCAN, and missed in the other two. 55 of 57 were found, and missed by 0.13 eV on average (10% of the gap), and by up to 0.67. DD-r²SCAN's missed by 0.13, HISS's by 0.18 and r²SCAN's by 0.28. Differences within a host missed by 0.14 eV, which is 90% of their mean size, though those over 0.2 eV had the right sign in 93% of pairs. The only three in oxides (Ga₂O₃ and ZnO) were all about 0.4 eV too shallow (34 to 71% of their depth). HSE06's gaps of GaN and AlN are 8% too narrow, and the other hybrids' 5 to 16% too wide. Oxides' gaps may be further off.", "relaxation_energies": "Missed. 20 were too large by 0.17 eV on average (53% of the measured mean), as an offset and not a factor, and the other hybrids' were larger still. In GaN about 0.07 eV of that comes from how the measured ones are defined. Changes within a host were good to 28%, and those over 0.1 eV had the right sign in 96% of pairs. Ten phonon energies were 37% too low, largely as they leave out the ions beyond the cell.", "light": "Missed. All 16 energies were too low, by 0.45 eV on average (17%; DD-r²SCAN's missed by 12% and HISS's by 11%) and by up to 1.3 in ZnO, though changes over 0.2 eV within a host all had the right sign. Ten widths in GaN were within 11% on average, but their order was unreliable.", "cross_sections": "Missed badly. 30 of 44 got a value. The 16 that release under three times their relaxation energy were off by a median factor of 10, and by up to 10⁵. The other 14 were off by a median factor of about 6,000, and by up to 10¹⁰ or more, nearly all too low, as were all 7 at attractive centres.", "barriers": "Missed. The cross-sections' own had a value for only 11, which missed by 0.02 eV on average, or as much as their size. Of the 16 classical barriers on the curves, 8 were under 0.1 eV, and the rest were 0.12 to 2.3 eV. So a high barrier or a small cross-section here doesn't show that the real capture is slow."}, "known_error": "A random sample, of 69 levels of 25 defects, was repeated in HSE06 in a cell about twice as large, at one k-point. In gaps over 2 eV the levels moved by 0.3% of the gap on average, the relaxation energies by 1.5% of their mean and the barriers by 5% of theirs. In narrower gaps those were 1.3%, 7% and 27%, the last mostly in a few cases. Cross-sections typically moved under twofold, but at worst by over 10⁵ (in Ge). By the later, fuller set of those repeats, about one in nine distances between the minima, and one in seven Huang–Rhys factors, moved by 10% or more. Searching 26 crossings in all coordinates changed their barriers by about 20% of their mean, and lowered 5 by over 0.1 eV. In a small cell, VASP's HSE06 repeated 172 sums of the two relaxation energies to 0.3% of their mean in the wider gaps, and to 0.5% in the narrower. In one more it ended in another electronic state, and was 55% higher. A barrier that rests on an extended curve is rough. Searching 61 defects again, with three times the random moves, found a lower state at 7 of their 183 stable charges (4%).", "definitions": "Q is the mass-weighted distance along the straight line from the higher charge's minimum (x = 0) to the lower's (x = 1). A charge's relaxation energy is its energy at the other's structure above its own minimum. Its phonon energy is from the cell's curvature along Q about that minimum, and its Huang–Rhys factor counts the phonons in its relaxation. A barrier on the curves is the least classical energy at which the two states meet, with the carrier at its band's edge. Tunnelling or a crossing off the line can make a real activation energy far lower, and a repulsive centre's field adds to it. Marcus's is (released − λ)²/4λ, for the mean relaxation energy λ, where the two are within twofold. A capture is inverted if it releases more than the final charge's relaxation energy. Light's energies are vertical ones, between the level and that band's edge. They're given where they lie in the gap and both charges keep the carrier on the defect, and don't show that it glows. A width is at half height, for a Gaussian. It takes one vibration along the line for all those in the cell, and so is narrower than they would give wherever soft and stiff ones both take part. A cross-section is for direct capture by many phonons alone, into one final structure, and is the coefficient over √(3kT/m), with the density-of-states mass. It leaves out capture through excited or hydrogen-like states, other vibrations, Auger capture and light, so a real one can be far larger. The carrier is taken to be in its band, though many oxides trap holes by themselves. A host's atom between the sites, with an empty site beside it, has sometimes just swung aside by about 1 Å, with its bonds whole. A small v is a vacancy.", "notes_with_values_in_HSE06_unless_they_name_another_method": ["Some of these results are doubtful; see the notes after them."], "band_gap_eV": {"HSE06": 1.09, "DD-r²SCAN": 1.1, "HISS": 1.35, "r²SCAN": 0.77}, "level_above_valence_band_eV": {"HSE06": 0.43, "DD-r²SCAN": 0.4, "HISS": 0.56, "r²SCAN": 0.27}, "distance_between_the_minima_u½Å": {"HSE06": 4.3, "DD-r²SCAN": 3.42, "HISS": 4.03, "r²SCAN": 2.81}, "longest_move_of_an_atom_Å": {"HSE06": 0.25, "DD-r²SCAN": 0.22, "HISS": 0.24, "r²SCAN": 0.18}, "states": [{"charge": 0, "net_spin_μB": 1, "structure_in_HSE06": "One Ga lies on a 4-fold site of Si, with 3 Ge at 2.41 to 2.42 Å. A 4-fold site of Ge is empty, 2.62 Å from the Ga.", "relaxation_energy_eV": {"HSE06": 0.13, "DD-r²SCAN": 0.11, "HISS": 0.13, "r²SCAN": 0.04}, "phonon_energy_meV": {"HSE06": 8, "DD-r²SCAN": 9, "HISS": 10, "r²SCAN": 8}, "Huang_Rhys_factor": {"HSE06": 16.0, "DD-r²SCAN": 11.0, "HISS": 13.0, "r²SCAN": 5.3}}, {"charge": -1, "net_spin_μB": 2, "structure_in_HSE06": "One Ga lies on a 4-fold site of Si, with 3 Ge at 2.44 Å. A 4-fold site of Ge is empty, 2.41 Å from the Ga.", "relaxation_energy_eV": {"HSE06": 0.21, "DD-r²SCAN": 0.16, "HISS": 0.23, "r²SCAN": 0.11}, "phonon_energy_meV": {"HSE06": 11, "DD-r²SCAN": 11, "HISS": 12, "r²SCAN": 11}, "Huang_Rhys_factor": {"HSE06": 20.0, "DD-r²SCAN": 14.0, "HISS": 20.0, "r²SCAN": 9.8}}], "electron_capture": {"reaction": "Ga_Si–v_Ge(0) + e⁻ → Ga_Si–v_Ge(-1)", "centre": "neutral", "energy_released_eV": {"HSE06": 0.67, "DD-r²SCAN": 0.7, "HISS": 0.79, "r²SCAN": 0.5}, "barrier_rests_on_an_extended_curve_in": "HSE06, HISS and r²SCAN", "barrier_on_the_curves_eV": {"HSE06": 0.33, "DD-r²SCAN": 0.54, "HISS": 0.41, "r²SCAN": 0.27}, "Marcus's_barrier_eV": {"HSE06": 0.35, "DD-r²SCAN": 0.6, "HISS": 0.52}, "emitted_light_eV": {"HSE06": 0.45, "DD-r²SCAN": 0.54, "HISS": 0.56, "r²SCAN": 0.39}, "its_width_at_0_K_eV": {"HSE06": 0.11, "DD-r²SCAN": 0.1, "HISS": 0.12, "r²SCAN": 0.09}, "absorbed_light_that_frees_the_carrier_eV": {"HSE06": 0.8, "DD-r²SCAN": 0.81, "HISS": 0.92, "r²SCAN": 0.55}, "doubts_on_the_cross_section": "In HSE06 the capture releases over three times its relaxation energy, where one vibration gives far too little, and other routes usually take over.", "direct_multiphonon_cross_section_at_300_K_cm²": {"HSE06": 2.9e-20, "DD-r²SCAN": 8.5e-23, "HISS": 1.9e-21, "r²SCAN": 1.5e-19}, "its_range_among_the_hybrids_in_decades": 2.5, "in_HSE06": {"coupling_eV_per_u½Å": 0.0039, "coupling_taken_at": "Ga_Si–v_Ge(0)", "Sommerfeld_factor_at_300_K": 1.0, "coefficient_at_300_K_cm³_per_s": 5.9e-13, "cross_section_cm²": {"150 K": 3.6e-23, "450 K": 5.7e-19}, "its_activation_energy_near_300_K_eV": 0.22}}, "hole_capture": {"reaction": "Ga_Si–v_Ge(-1) + h⁺ → Ga_Si–v_Ge(0)", "centre": "attractive", "energy_released_eV": {"HSE06": 0.43, "DD-r²SCAN": 0.4, "HISS": 0.56, "r²SCAN": 0.27}, "barrier_rests_on_an_extended_curve_in": "HSE06, DD-r²SCAN and HISS", "barrier_on_the_curves_eV": {"HSE06": "0.2 to 0.7, by where the extension begins", "DD-r²SCAN": "0.2 to 0.7, by where the extension begins", "HISS": 0.29, "r²SCAN": "not found, as the level stops moving"}, "Marcus's_barrier_eV": {"HSE06": 0.09, "DD-r²SCAN": 0.13, "HISS": 0.2}, "emitted_light_eV": {"HSE06": 0.29, "DD-r²SCAN": 0.29, "HISS": 0.43, "r²SCAN": 0.22}, "its_width_at_0_K_eV": {"r²SCAN": 0.03}, "absorbed_light_that_frees_the_carrier_eV": {"HSE06": 0.64, "DD-r²SCAN": 0.56, "HISS": 0.79, "r²SCAN": 0.38}, "doubts_on_the_cross_section": "An attractive centre often captures much faster through its hydrogen-like states.", "direct_multiphonon_cross_section_at_300_K_cm²": {"HISS": 3.9e-17}, "in_HSE06": {"coupling_eV_per_u½Å": 0.015, "coupling_taken_at": "Ga_Si–v_Ge(0)", "Sommerfeld_factor_at_300_K": 5.4}}, "agreement_between_methods": {"the_level_lies": {"in the gap's lower half": "HSE06, DD-r²SCAN, HISS and r²SCAN"}, "the_electron's_capture_is": {"inverted": "HSE06, DD-r²SCAN, HISS and r²SCAN"}, "the_hole's_capture_is": {"inverted": "HSE06, DD-r²SCAN, HISS and r²SCAN"}, "range_of_λ_among_the_hybrids_as_percent_of_its_mean": 29}, "atoms_in_HSE06": {"orbital_that_takes_the_carrier": "By Löwdin's projections at x = 0.5 and one k-point, which can make like atoms differ, it has 27% on Si2 (mostly p) and 19% on Si1 (mostly p), and 17% on the half of the atoms that is furthest from the defect.", "bonds_and_near_distances_that_change_most_Å_from_0_to_-1": ["Si2–Si1 3.079 → 3.523", "Si3–Ga1 4.063 → 3.712", "Si1–Si3 3.68 → 3.52", "Si3–Si2 3.681 → 3.523", "Ge4–Si1 2.529 → 2.428", "Si2–Ge5 2.529 → 2.428", "Si4–Ge4 2.471 → 2.413", "Si5–Ge5 2.471 → 2.413", "Si4–Ge6 2.441 → 2.410", "Si5–Ge7 2.441 → 2.410"], "shortest_distances_between_a_vacancy's_neighbours_Å": ["Si–Si 3.08 → 3.52 (3.92 in the perfect crystal)", "Si–Si 3.68 → 3.52 (3.92 in the perfect crystal)", "Si–Si 3.68 → 3.52 (3.92 in the perfect crystal)", "Si–Ga 3.87 → 3.71 (3.92 in the perfect crystal)", "Si–Ga 3.87 → 3.71 (3.92 in the perfect crystal)", "Si–Ga 4.06 → 3.71 (3.92 in the perfect crystal)"], "columns": "atom | place at x = 0, in Å from the defect's middle | move to x = 1, in Å | moments at x = 0 and 1, in μB", "nearest_atoms": ["Ga1 | -0.75 -0.76 0.76 | 0.11 0.12 -0.12 | 0.01 0.01", "Si1 | 2.09 -0.35 -1.83 | -0.11 -0.16 -0.16 | 0.04 0.33", "Si2 | 2.09 1.83 0.35 | -0.11 0.16 0.16 | 0.04 0.33", "Si3 | -0.63 2.12 -2.12 | 0.12 -0.13 0.13 | 0.44 0.33", "Ge1 | 0.84 -2.04 2.04 | 0.00 0.03 -0.03 | 0.00 0.01", "Ge2 | -2.05 -2.03 -0.83 | 0.04 0.03 -0.01 | 0.00 0.01", "Ge3 | -2.05 0.83 2.03 | 0.04 0.01 -0.03 | 0.00 0.01", "Ge4 | 0.77 -1.86 -3.37 | 0.00 -0.12 -0.12 | 0.00 0.05", "Ge5 | 0.77 3.37 1.86 | 0.00 0.12 0.12 | 0.00 0.05", "Si4 | 2.13 -3.31 -4.83 | 0.01 -0.07 -0.07 | 0.00 0.03", "Si5 | 2.13 4.83 3.31 | 0.01 0.07 0.07 | 0.00 0.03", "Ge6 | 0.76 -4.74 -6.25 | 0.00 -0.04 -0.04 | 0.00 0.01", "Ge7 | 0.76 6.25 4.74 | 0.00 0.04 0.04 | 0.00 0.01"]}, "curves_in_HSE06": {"columns": "x | Q in u½Å | the cell's energy in eV above its own minimum, of Ga_Si–v_Ge(0) | of Ga_Si–v_Ge(-1). Brackets mark a point that the curve leaves out, as one charge's electrons are changing their state there or before it, and a dash one that wasn't obtained.", "points": ["-2.37 | -10.20 | 2.713 | –", "-1.99 | -8.55 | 1.497 | –", "-1.54 | -6.60 | 0.699 | (1.440)", "-0.96 | -4.11 | 0.208 | 0.797", "0.00 | 0.00 | 0.000 | 0.214", "0.25 | 1.07 | 0.010 | 0.124", "0.50 | 2.15 | 0.037 | 0.057", "0.75 | 3.22 | 0.080 | 0.015", "1.00 | 4.30 | (0.132) | 0.000", "1.77 | 7.59 | (0.256) | 0.168", "2.43 | 10.42 | – | 0.625", "3.08 | 13.25 | – | 1.415", "3.76 | 16.16 | – | 2.627"]}, "host_crystal": {"primitive_cell_Å": ["2.7734 -2.7734 0.0000", "-2.7734 0.0000 -2.7734", "2.7734 2.7734 0.0000"], "supercell_matrix": [[3, 6, 3], [3, 0, 3], [3, 0, -3]], "nearest_image_Å": 16.6, "means_over_directions_in_HSE06": {"optical_permittivity": 12.37, "static_permittivity": 12.4}, "masses_of_one_band_and_valley_in_HSE06": {"electron": {"density_of_states": 0.33, "harmonic_mean": 0.26}, "hole": {"density_of_states": 0.46, "harmonic_mean": 0.16}}}, "notes_on_the_results": {"notes_with_values_in_HSE06_unless_they_name_another_method": ["The search for starts, in HSE06 or r²SCAN, met a state well under its own lowest Ga_Si–v_Ge(0), at this charge or another, in which the host had rearranged further or another defect had formed. That state wasn't taken as a start.", "The search for starts, in HSE06 or r²SCAN, met a state well under its own lowest Ga_Si–v_Ge(-1), at this charge or another, in which the host had rearranged further or another defect had formed. That state wasn't taken as a start.", "Ga_Si–v_Ge(-1) has parallel spins that are shared among several atoms, which a hybrid's single determinant may favour too much.", "In the search for starts Ga_Si–v_Ge(-1) had another spin within 0.1 eV, so its spin is undecided.", "In HSE06 and DD-r²SCAN the range of the hole's barrier includes an extension from a point at which two orbitals seem to mix, which tends to be too high.", "In HSE06, DD-r²SCAN and HISS the carrier changes its orbital on the defect between the minima. The curves keep to one orbital, so barriers beyond that change are less sure.", "In r²SCAN the level stops moving along the line before it reaches the valence band. An excited state, which an extended curve may follow, or other motions could still take it there, so this doesn't show that holes are captured slowly."]}, "run_times": ["HSE06 relaxation and search for lower electronic states in our DFT code, 3 runs (215 atoms): 39 to 50 s each on one H100.", "HSE06 in our DFT code: both charges' relaxations, the points of both curves, and the searches for lower electronic states (215 atoms): 446 s on one H100.", "HSE06 relaxation of the perfect supercell, and band edges in the primitive cell, in our DFT code (216 atoms): 20 s on one H200.", "HSE06 electron–phonon couplings with the band edges in our DFT code (215 atoms): 429 s on one H100.", "DD-r²SCAN in our DFT code: both charges' relaxations, the points of both curves, and the searches for lower electronic states (215 atoms): 691 s on one H100.", "DD-r²SCAN relaxation of the perfect supercell, and band edges in the primitive cell, in our DFT code (216 atoms): 28 s on one H200.", "HISS in our DFT code: both charges' relaxations, the points of both curves, and the searches for lower electronic states (215 atoms): 482 s on one H100.", "HISS relaxation of the perfect supercell, and band edges in the primitive cell, in our DFT code (216 atoms): 24 s on one H200.", "r²SCAN in our DFT code: both charges' relaxations, the points of both curves, and the searches for lower electronic states (215 atoms): 4,975 s on 32 vCPUs (AMD EPYC 9755).", "r²SCAN relaxation of the perfect supercell, and band edges in the primitive cell, in our DFT code (216 atoms): 45 s on 32 vCPUs (AMD EPYC)."]}